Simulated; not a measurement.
{"formula": "NaNi3(CO3)4", "space_group": "R32", "property": "a calculation that gave no result", "of": {"calculation": "magnetocrystalline anisotropy", "settings": {"functional": "r2SCAN", "self-consistent": false}}, "method": {"name": "magnetocrystalline anisotropy, for the crystal as relaxed in r²SCAN+U (U = 2.4 eV on Ni)", "program": "dft"}, "notes": ["The remaining notes are on the crystal's structure and ground state.", "r²SCAN+U can choose the wrong magnetic order, or give one to a crystal that really has none."], "caution": "The crystal's structure or ground state is in some doubt; see the notes after the results.", "structure": {"cell": {"a": 9.41, "c": 7.681}, "sites": [["Na", "3a", 0, 0, 0], ["Ni", "9d", 0.5425, 0, 0], ["C", "3b", 0, 0, 0.5], ["C", "9e", 0.4552, 0, 0.5], ["O", "9e", 0.5933, 0, 0.5], ["O", "9e", 0.8639, 0, 0.5], ["O", "18f", 0.0086, 0.2055, 0.1901]], "relaxed_in": "r²SCAN+U (U = 2.4 eV on Ni)", "starting_structure": "a calculated one from the Alexandria database"}, "ground_state": {"method": "r²SCAN+U", "program": "dft", "energy_above_hull_meV_per_atom": 35, "magnetic_order": "ferromagnetic"}, "notes_on_the_results": {"notes": ["The anisotropy is not settled, since the spins' response to spin–orbit coupling comes out unstable. An unstable response may be the method's fault, or the calculated collinear order may be no minimum.", "The remaining notes are on the crystal's structure and ground state.", "The ground state's Fermi level lies about 0.3 eV below a gap of about 3.3 eV, with 1 hole between them for every 20 atoms. A functional without exact exchange, or a high symmetry, can spread out a carrier that the real crystal traps.", "The crystal comes out as a metal with its U, which suits insulators: a U favours moments, and an order of charges or orbitals that would open a gap can be missed."]}, "run_times": {"this_calculation": ["r²SCAN single point with force-theorem magnetic anisotropy, stopped by an error, 3 runs (20 atoms, 6×6×6 k-mesh, spin-polarised): 36 s to 2.0 min each on 16 vCPUs, summing to 4.4 min."]}}